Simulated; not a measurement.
{"formula": "Nb2SnC", "space_group": "P6_3/mmc", "property": "the elastic constants, and the bulk, shear and Young's moduli", "method": {"name": "small strains, starting from the crystal as relaxed in PBE+D3", "program": "our DFT code", "run_in": "PBE+D3", "as_run": ["Our DFT code strained the relaxed crystal, in PBE+D3."], "in_general": "The cell is strained slightly along each independent direction, its atoms are relaxed, and the elastic constants are read from the stresses, in the ground state's own method and magnetic order. The moduli are Hill's means for a dense polycrystal at 0 K. They say how a perfect crystal gives at first, and nothing of when it yields or breaks. Our DFT code, VASP or ABINIT gives the forces and stresses, and our own scripts fit the constants to them. Outside our DFT code they also relax the atoms, and they correct VASP's stress for its cutoff."}, "notes": ["Our DFT code strained the relaxed crystal, in PBE+D3."], "structure": {"cell": {"a": 3.226, "c": 13.782}, "sites": [["Nb", "4f", "1/3", "2/3", 0.5832], ["Sn", "2c", "1/3", "2/3", 0.25], ["C", "2a", 0, 0, 0]], "relaxed_in": "PBE+D3", "starting_structure": "a calculated one from the Materials Project"}, "values": {"bulk_modulus_in_GPa": 177, "shear_modulus_in_GPa": 91, "Young's_modulus_in_GPa": 233}, "notes_on_the_results": {"notes": ["Elastic constants in GPa (atoms relaxed under strains of about 2%, x along a and y in the plane of a and b): C₁₁ = 279, C₁₂ = 106, C₁₃ = 137, C₃₃ = 282, C₄₄ = 112.", "A polycrystal, by Hill's mean: bulk modulus 177 GPa, shear modulus 90.9 GPa, Young's modulus 233 GPa, Poisson's ratio 0.28."]}, "run_times": {"this_calculation": ["Our DFT code, PBE+D3 relaxation in a fixed cell for the elastic constants, 4 runs (8 atoms, 2,205 k-points): from 15 s (3 steps) to 68 s (5 steps) on 16 vCPUs, summing to 2.4 min."]}}